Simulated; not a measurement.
{"material": "amorphous SiO₂/largely crystalline HfO₂ with an oxide layer of 75% Dy and 25% Nb", "family": "dipole layers between amorphous silica and largely crystalline hafnia", "design": {"dopant": "Dy", "codopant": "Nb", "share": 25}, "added_cations_1e14_per_cm2": {"Dy": 5.44, "Nb": 1.81}, "method": "Learned potentials made this structure. NEP89 quenched the two films, and PET-MAD relaxed them, and then, with every mass set to 25 u, melted the middle of the stack at 5000 K, held it at 3200 K for 4.5 ps, cooled it to 1400 K in 9 ps and then to 100 K, and relaxed it. r²SCAN in our DFT code at 500 eV (PAW, Γ point, dipole correction) then relaxed it for up to 12 steps, towards 0.12 eV/Å. Atoms tagged 0 stayed where the potentials put them, and those tagged 2 moved as one body. The undoped stacks' and crystalline oxides' values were calculated beforehand in our DFT code, with the same PAW files. A threshold shift is the vacuum step of a blank, which is the same stack with a layer of HfO₂, less this stack's. The learned potential is poor for open 4f shells, so it melted Y in place of Dy, and only the DFT relaxation tells the two apart. There Dy is trivalent, with its 4f electrons held in the core, so their levels are left out of the gap.", "check_against_measurements": "This method missed its check: for six elements, differences between mean shifts were 0.32 V off, where 0.25 was allowed and predicting no change gives 0.44. That supports a large change's direction, and not its size. The other quantities are unchecked. Measured with Dy alone, in other stacks: about −0.25 V from a 1 nm cap, of which an unknown share reached the interface (Van Elshocht et al., Journal of Vacuum Science and Technology B 27, 209, 2009). No measured shift was compared for Nb.", "limits": "There is no silicon channel, gate metal or fixed charge, and the layer was put at the interface by hand. The potentials have no explicit long-range electrostatics. PET-MAD's energies favour large dipoles more than r²SCAN's do, so it probably exaggerates differences between layers. The slab's free faces can set its gap. The melt's height is fixed by an assumed volume for each oxide, which the added thickness mostly repeats.", "note": "This is one small glass. Its step scatters from glass to glass by 0.6 to 1.2 V, depending on the layer, so only the mean of many is a prediction. A state's shares are as our DFT code divides it among the atoms, and another division would give other shares.", "caution": "Some of these results are doubtful; see the notes after them.", "zero_of_the_shifts": "The blank only adds HfO₂ to HfO₂, which should shift nothing, yet its vacuum step lies 0.26 ± 0.05 V from that of the stack with no layer, for an unknown cause. So the zero of these shifts is unsure by about that much, and those from the blank were mostly more negative than the measured ones.", "threshold_shift_of_all_cells_V": {"mean": -0.32, "standard_error": 0.066, "cells": 128, "mean_from_the_stack_with_no_layer": -0.056}, "r2SCAN": {"vacuum_step_hafnia_less_silica_eV": -0.336, "slab_gap_eV": 3.715, "highest_filled_state_shares": {"O": 0.96, "Si": 0.0, "Hf": 0.04, "Dy": 0.0, "Nb": 0.0}, "lowest_empty_state_shares": {"O": 0.36, "Si": 0.0, "Hf": 0.07, "Dy": 0.04, "Nb": 0.53}, "threshold_shift_V": -1.06, "largest_force_left_eV_per_angstrom": 0.631, "dopants": {"Dy": {"effective_coordination_number": 4.84, "oxygen_bond_angstrom": 2.228, "share_of_its_oxygens_on_Si": 0.32, "share_of_its_oxygens_on_Hf": 0.64}, "Nb": {"effective_coordination_number": 4.64, "oxygen_bond_angstrom": 1.915, "share_of_its_oxygens_on_Si": 0.0, "share_of_its_oxygens_on_Hf": 0.7}}, "Si_O_Si_bridges": 43, "oxygens_on_one_Si": 10, "O_O_bonds": 0}, "structure_from_the_learned_potentials": {"cell_angstrom": [10.5, 10.5, 29.0], "elements": "O O Si O Si O O O O O Si Si O O O O O O O Si O O Si O O O O O Si O O O O Si O Si O Si O O Si O O O Si O O O Si O Si Si Si Si Si O O O O O O O O O Si Si Si Si O Si O Si O O O Hf O O O O O O O Hf Hf O O O O O Hf Hf O O O O O O Hf Hf O O Hf O Hf O O Hf Hf O Hf Hf O O Hf O Hf O O Hf O O O O O O Hf O Hf O O Hf O O O Hf O Hf Hf O O Hf Hf O O O O Dy O O O O O O Dy O Dy O O O O Dy Nb Dy Dy Nb", "tags": "1110110010000111110001001100101010111010100110110100000000110000011111112122121211122221112122111121111112211221122212222121222211221112112221121111111111111111111111", "positions_angstrom": [[1.869, 3.655, 11.766], [10.23, 4.744, 9.348], [2.127, 0.564, 9.312], [2.556, 7.418, 8.51], [1.144, 3.023, 13.072], [10.311, 9.993, 11.811], [2.048, 0.667, 7.683], [3.734, 3.728, 5.749], [1.804, 9.486, 9.671], [0.396, 8.59, 7.465], [4.088, 7.032, 8.16], [5.14, 9.681, 6.63], [4.251, 5.845, 7.072], [2.38, 2.518, 14.013], [3.76, 3.2, 15.975], [8.025, 4.057, 12.199], [0.056, 7.468, 9.654], [0.772, 5.956, 11.466], [7.866, 5.01, 7.36], [4.957, 4.532, 6.434], [5.914, 10.472, 7.832], [8.218, 0.014, 9.028], [1.022, 4.642, 8.323], [4.654, 8.32, 7.37], [6.273, 1.582, 10.116], [6.426, 8.933, 10.041], [7.579, 8.41, 7.661], [7.849, 2.363, 8.1], [10.286, 1.02, 11.239], [9.134, 9.117, 5.588], [0.182, 1.857, 12.564], [1.551, 3.405, 7.411], [7.122, 4.26, 9.721], [1.189, 8.236, 8.813], [7.066, 8.978, 12.702], [10.09, 6.074, 10.311], [4.757, 7.946, 11.808], [7.139, 3.821, 8.18], [3.405, 5.792, 11.602], [9.204, 5.132, 5.217], [2.09, 5.051, 11.045], [6.347, 9.361, 5.555], [3.873, 10.435, 5.957], [2.217, 4.897, 9.423], [5.923, 9.088, 11.593], [7.524, 7.031, 5.474], [6.093, 5.728, 11.624], [0.901, 1.317, 10.061], [2.306, 0.413, 6.099], [4.612, 2.392, 12.096], [7.704, 5.474, 5.812], [7.001, 9.549, 8.655], [0.225, 5.644, 5.605], [2.143, 3.384, 5.869], [7.676, 8.526, 6.036], [5.615, 3.677, 7.651], [6.231, 4.824, 5.405], [2.024, 1.841, 5.366], [4.85, 6.599, 9.501], [8.906, 1.71, 10.691], [0.423, 7.21, 5.149], [0.58, 5.734, 7.199], [1.295, 9.807, 5.434], [1.266, 4.502, 5.04], [0.193, 8.676, 5.874], [4.784, 6.493, 11.111], [7.451, 5.018, 11.093], [7.804, 1.498, 9.521], [8.586, 6.194, 10.835], [10.029, 6.768, 15.605], [0.384, 1.613, 16.498], [4.861, 1.319, 10.914], [9.2, 6.929, 22.125], [4.106, 9.015, 16.442], [7.45, 9.681, 23.898], [5.703, 8.392, 23.519], [7.706, 8.352, 19.325], [2.204, 4.409, 21.935], [3.898, 0.4, 20.334], [3.954, 1.999, 23.957], [1.844, 3.221, 18.143], [9.176, 2.679, 18.162], [6.495, 4.834, 17.717], [9.206, 3.15, 23.523], [0.452, 0.565, 22.424], [5.708, 4.4, 21.938], [0.456, 1.999, 23.952], [8.376, 2.613, 15.351], [0.458, 0.433, 20.332], [0.32, 3.213, 20.126], [9.201, 8.393, 23.517], [9.154, 9.641, 19.842], [3.947, 9.683, 23.893], [7.451, 7.241, 23.945], [9.826, 7.947, 16.764], [5.484, 10.038, 18.391], [3.936, 5.569, 20.387], [9.598, 0.072, 18.114], [7.452, 5.81, 22.419], [0.499, 1.8, 18.696], [7.382, 0.24, 20.328], [7.156, 3.226, 19.871], [5.734, 8.811, 19.889], [4.427, 3.35, 19.221], [2.24, 9.716, 19.794], [3.949, 7.243, 23.945], [3.952, 4.438, 23.891], [2.296, 4.39, 19.768], [5.187, 4.502, 16.277], [0.447, 9.684, 23.889], [3.95, 5.812, 22.419], [0.547, 6.767, 18.441], [7.526, 5.693, 20.327], [7.456, 1.997, 23.96], [3.952, 0.565, 22.431], [0.454, 4.44, 23.886], [3.643, 7.383, 17.686], [5.706, 9.651, 21.94], [2.202, 6.931, 22.121], [5.706, 3.147, 23.525], [2.205, 1.679, 22.137], [5.884, 3.853, 14.531], [5.702, 6.925, 22.128], [0.319, 8.417, 19.635], [2.199, 9.655, 21.935], [9.204, 4.404, 21.935], [2.205, 3.151, 23.521], [5.705, 1.676, 22.144], [4.471, 2.406, 14.112], [5.56, 7.079, 18.695], [9.202, 1.68, 22.139], [7.453, 0.562, 22.432], [0.698, 5.718, 20.216], [9.134, 10.39, 15.563], [6.829, 8.731, 16.071], [2.201, 8.395, 23.514], [3.672, 8.338, 19.586], [5.738, 4.83, 19.732], [0.451, 5.814, 22.413], [7.456, 4.437, 23.893], [9.196, 9.654, 21.938], [8.978, 4.162, 19.771], [0.65, 9.88, 16.604], [0.452, 7.244, 23.941], [1.781, 8.249, 17.477], [0.589, 5.724, 16.186], [5.158, 0.739, 14.96], [1.522, 3.524, 16.015], [1.405, 9.719, 14.798], [9.313, 5.65, 18.361], [8.459, 6.246, 15.394], [6.835, 1.171, 17.176], [3.566, 1.094, 9.897], [0.258, 3.982, 14.036], [1.097, 8.81, 12.999], [5.047, 10.433, 11.735], [8.484, 4.303, 14.177], [10.224, 7.553, 14.151], [4.354, 6.216, 16.2], [2.39, 5.851, 18.28], [1.859, 0.256, 18.118], [5.755, 1.606, 19.414], [8.66, 1.437, 16.679], [8.251, 8.776, 14.415], [7.582, 6.836, 17.697], [5.581, 10.065, 16.428]]}, "structure_after_r2SCAN": {"cell_angstrom": [10.5, 10.5, 29.0], "elements": "O O Si O Si O O O O O Si Si O O O O O O O Si O O Si O O O O O Si O O O O Si O Si O Si O O Si O O O Si O O O Si O Si Si Si Si Si O O O O O O O O O Si Si Si Si O Si O Si O O O Hf O O O O O O O Hf Hf O O O O O Hf Hf O O O O O O Hf Hf O O Hf O Hf O O Hf Hf O Hf Hf O O Hf O Hf O O Hf O O O O O O Hf O Hf O O Hf O O O Hf O Hf Hf O O Hf Hf O O O O Dy O O O O O O Dy O Dy O O O O Dy Nb Dy Dy Nb", "tags": "1110110010000111110001001100101010111010100110110100000000110000011111112122121211122221112122111121111112211221122212222121222211221112112221121111111111111111111111", "positions_angstrom": [[1.826, 3.578, 11.505], [10.248, 4.737, 9.352], [2.108, 0.568, 9.3], [2.556, 7.418, 8.51], [1.239, 3.024, 12.921], [10.193, 9.97, 11.844], [2.048, 0.667, 7.683], [3.734, 3.728, 5.749], [1.827, 9.474, 9.705], [0.396, 8.59, 7.465], [4.088, 7.032, 8.16], [5.14, 9.681, 6.63], [4.251, 5.845, 7.072], [2.574, 2.66, 13.763], [3.979, 3.233, 15.676], [8.152, 4.105, 12.132], [0.059, 7.484, 9.652], [0.862, 5.953, 11.403], [7.866, 5.01, 7.36], [4.957, 4.532, 6.434], [5.914, 10.472, 7.832], [8.235, -0.0, 9.023], [1.022, 4.642, 8.323], [4.654, 8.32, 7.37], [6.271, 1.524, 10.042], [6.365, 8.924, 9.991], [7.579, 8.41, 7.661], [7.849, 2.363, 8.1], [10.25, 0.998, 11.24], [9.134, 9.117, 5.588], [0.337, 1.758, 12.526], [1.551, 3.405, 7.411], [7.114, 4.284, 9.711], [1.189, 8.236, 8.813], [7.084, 9.092, 12.555], [10.14, 6.077, 10.316], [4.72, 7.95, 11.771], [7.139, 3.821, 8.18], [3.48, 5.694, 11.567], [9.204, 5.132, 5.217], [2.146, 5.026, 10.964], [6.347, 9.361, 5.555], [3.873, 10.435, 5.957], [2.265, 4.947, 9.335], [5.871, 9.123, 11.542], [7.524, 7.031, 5.474], [6.164, 5.786, 11.62], [0.817, 1.237, 10.002], [2.306, 0.413, 6.099], [4.715, 2.506, 11.927], [7.704, 5.474, 5.812], [7.001, 9.549, 8.655], [0.225, 5.644, 5.605], [2.143, 3.384, 5.869], [7.676, 8.526, 6.036], [5.615, 3.677, 7.651], [6.231, 4.824, 5.405], [2.024, 1.841, 5.366], [4.859, 6.589, 9.49], [8.876, 1.708, 10.718], [0.423, 7.21, 5.149], [0.58, 5.734, 7.199], [1.295, 9.807, 5.434], [1.266, 4.502, 5.04], [0.193, 8.676, 5.874], [4.818, 6.477, 11.104], [7.503, 5.052, 11.065], [7.813, 1.486, 9.512], [8.625, 6.241, 10.799], [10.51, 6.985, 15.156], [0.773, 1.799, 16.122], [4.85, 1.353, 10.834], [9.562, 7.127, 21.696], [4.645, 8.921, 16.067], [7.813, 9.88, 23.469], [6.065, 8.591, 23.089], [8.146, 8.515, 18.88], [2.567, 4.607, 21.506], [4.257, 0.672, 19.884], [4.317, 2.197, 23.528], [2.25, 3.414, 17.836], [9.579, 2.897, 17.687], [7.142, 5.084, 17.235], [9.569, 3.348, 23.094], [0.814, 0.763, 21.995], [6.071, 4.599, 21.509], [0.818, 2.197, 23.523], [8.709, 2.494, 14.84], [0.858, 0.628, 19.911], [0.642, 3.409, 19.746], [9.563, 8.592, 23.088], [9.542, 9.822, 19.438], [4.31, 9.881, 23.464], [7.814, 7.439, 23.516], [10.383, 8.146, 16.355], [5.861, 10.133, 18.001], [4.311, 5.518, 19.905], [10.027, 0.242, 17.726], [7.814, 6.008, 21.989], [0.88, 1.989, 18.31], [7.758, 0.394, 19.899], [7.57, 3.407, 19.482], [6.189, 8.942, 19.522], [5.22, 3.575, 18.168], [2.653, 9.896, 19.335], [4.312, 7.441, 23.515], [4.314, 4.636, 23.461], [2.453, 4.654, 19.406], [5.477, 4.422, 16.288], [0.81, 9.882, 23.46], [4.313, 6.01, 21.989], [0.89, 7.07, 18.039], [7.935, 5.901, 19.9], [7.819, 2.195, 23.53], [4.315, 0.763, 22.001], [0.816, 4.638, 23.457], [4.08, 7.478, 17.433], [6.068, 9.85, 21.511], [2.565, 7.13, 21.691], [6.069, 3.345, 23.096], [2.567, 1.877, 21.707], [6.214, 3.824, 14.479], [6.064, 7.124, 21.699], [0.693, 8.614, 19.32], [2.562, 9.853, 21.506], [9.567, 4.602, 21.506], [2.568, 3.349, 23.092], [6.068, 1.874, 21.714], [4.725, 2.509, 13.943], [5.995, 7.175, 18.358], [9.565, 1.878, 21.71], [7.816, 0.76, 22.002], [0.913, 5.921, 19.825], [9.671, 10.494, 15.183], [7.38, 8.936, 15.633], [2.564, 8.593, 23.085], [4.137, 8.504, 19.319], [6.219, 5.027, 19.272], [0.814, 6.012, 21.984], [7.819, 4.636, 23.464], [9.559, 9.853, 21.509], [9.359, 4.4, 19.312], [1.125, 10.119, 16.2], [0.815, 7.442, 23.511], [2.28, 8.574, 17.308], [1.096, 5.966, 15.716], [5.438, 0.813, 14.681], [1.847, 3.766, 15.692], [1.946, 9.912, 14.437], [9.73, 5.887, 17.881], [8.935, 6.519, 14.959], [7.274, 1.242, 16.83], [3.518, 1.137, 9.862], [0.364, 4.032, 13.827], [1.546, 9.072, 12.641], [4.937, 10.443, 11.641], [8.551, 4.406, 14.12], [10.729, 7.8, 13.732], [4.621, 6.121, 16.058], [2.644, 6.097, 17.966], [2.291, 0.534, 17.717], [6.199, 1.717, 18.957], [9.092, 1.531, 16.28], [8.75, 9.041, 13.84], [8.006, 7.068, 17.173], [6.015, 10.118, 16.044]]}, "notes_on_the_results": {"known_limit": "Where our DFT code holds a lanthanide's 4f shell in the core, it uses pslibrary's PAW files with an added f projector. That projector was set by agreement with VASP, so a repeat in VASP isn't wholly independent. "}, "run_times": ["melt and quench of 2 cells with the learned potential PET-MAD, 64 runs (166 atoms): 2,020 to 5,031 s each on 4 vCPUs (AMD EPYC, Intel Xeon).", "r²SCAN relaxation in our DFT code, 128 runs (166 atoms): 117 to 952 s each on 16 vCPUs (AMD EPYC, Intel Xeon).", "HSE06 single point in our DFT code, 4 runs (166 atoms): 514 to 1,185 s each on 16 vCPUs (AMD EPYC, Intel Xeon)."]}